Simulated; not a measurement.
{"formula": "Tl3AsSe4", "space_group": "Pnma", "property": "spin–orbit splittings at the band edges", "method": {"name": "r²SCAN with spin–orbit coupling", "program": "dft", "known_error": "In our tests on 11 semiconductors with no atom heavier than tellurium, r²SCAN's split-off energies were typically 5% under the measured ones (in Carrier and Wei, arXiv:cond-mat/0403409), while its gaps are usually too narrow, and its spin splittings have had only one test against measurement (Sakano et al., arXiv:1205.3005)."}, "notes": ["The bands, and so the gap, were made self-consistent with spin–orbit coupling, with no atom moved.", "The crystal has an inversion, which with time reversal keeps every level twofold, so no band's spins are split.", "Coordinates of k are in the reciprocal axes of the conventional cell.", "The remaining notes are on the crystal's structure and ground state.", "Without spin–orbit coupling, a narrow gap in r²SCAN+rVV10 of a compound of Sb, Te, Hg or Tl can be too wide as well as too narrow."], "values": {"r²SCAN_gap_without_the_coupling_eV": 0.95, "r²SCAN_gap_with_the_coupling_eV": 0.88, "valence_top_at": "near k = (0, 0, 0.42)", "conduction_bottom_at": "near k = (0.25, 0, 0)", "valence_spin_splitting_meV": 0, "valence_spin_splitting_coefficient_α_eV_Å": 0, "conduction_spin_splitting_meV": 0, "conduction_spin_splitting_coefficient_α_eV_Å": 0}, "structure": {"cell": {"a": 9.147, "b": 11.038, "c": 9.403}, "sites": [["Tl", "4c", 0.1065, 0.25, 0.1146], ["Tl", "8d", 0.0645, 0.5491, 0.3081], ["As", "4c", 0.2154, 0.25, 0.5279], ["Se", "4c", 0.1879, 0.25, 0.7761], ["Se", "4c", 0.4812, 0.25, 0.0724], ["Se", "8d", 0.1534, 0.5773, 0.9654]], "relaxed_in": "r²SCAN+rVV10", "starting_structure": "a calculated one from the Materials Project"}, "ground_state": {"method": "r²SCAN+rVV10", "program": "dft", "energy_above_hull_meV_per_atom": 0, "magnetic_order": "none"}, "notes_on_the_results": {"notes": ["Without the coupling, neither edge is a threefold level that lies clear of the other bands, so no split-off energy is given."]}, "run_times": {"this_property": ["r²SCAN single point, 2 runs (32 atoms): 26 s (18 k-points) and 90 s (54 k-points) on 4 vCPUs (Intel Xeon 6975P-C).", "r²SCAN single point with band energies, 2 runs (32 atoms, 18 k-points): 62 s (bands at 14 k-points) and 89 s (bands at 49 k-points) on 4 vCPUs.", "r²SCAN single point with band energies (32 atoms, 18 k-points, bands at 30 k-points): 24 s on 16 vCPUs (AMD EPYC).", "r²SCAN+SOC single point with band energies (32 atoms, 18 k-points, with a search for the band edges over many further k-points): 90 s on 16 vCPUs (AMD EPYC).", "Together these used 48 vCPU-minutes."]}}